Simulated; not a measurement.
{"formula": "Ba3Au2Al4", "space_group": "C2/m", "property": "relaxed structure and formation energy", "method": {"name": "r²SCAN", "program": "our DFT code", "known_error": "On alloys and other crystals with few anions or none in our tests, it missed measured formation enthalpies by 0.05 eV per atom and volumes by 1.5% on average. Its competing phases and elements may have used any of our builds. Put on one zero, their energies agreed within 0.13 meV per atom in nine of ten, but about one magnetic run in fifty ended in another state."}, "notes": ["A learned potential took the relaxation's first steps, and DFT finished it. No distortion of lower symmetry was looked for, except any that an order of spins or orbitals brings, so the crystal may be unstable against one.", "The values with spin–orbit coupling rest on a further run, with no atom moved. All the others leave it out. In our tests on six compounds, our DFT code and VASP differed by 0.01 eV per atom on average in the coupling's effect on the formation energy.", "The hull is built from a list of measured and predicted phases of these elements, in the same method. Most of those were relaxed by a learned potential and then loosely by DFT, which in a few left the potential's cell as it was.", "In our tests the cohesive energies of 22 transition metals missed by 0.4 eV per atom on average, and a compound carries its elements' errors in proportion.", "The states at the Fermi level are averaged over about 0.1 eV.", "A label such as Ba1 counts that element's sites, in the structure's order.", "The formation energy is relative to bcc Ba, fcc Au and fcc Al.", "Our list of phases has no other structure of this formula, so none was compared."], "structure": {"cell": {"a": 12.588, "b": 4.492, "c": 9.689, "beta": 108.82}, "sites": [["Ba", "2a", 0, 0, 0], ["Ba", "4i", 0.4128, 0, 0.3147], ["Au", "4i", 0.3125, 0, 0.696], ["Al", "4i", 0.1693, 0, 0.4306], ["Al", "4i", 0.2687, 0, 0.9361]], "relaxed_in": "r²SCAN", "before_relaxation": {"source": "a calculated one from the Alexandria database", "space_group": "C2/m", "cell": {"a": 12.662, "b": 4.488, "c": 9.762, "beta": 108.89}, "sites": [["Ba", "2a", 0, 0, 0], ["Ba", "4i", 0.41, 0, 0.3139], ["Au", "4i", 0.3142, 0, 0.6965], ["Al", "4i", 0.1653, 0, 0.4307], ["Al", "4i", 0.2685, 0, 0.9371]]}}, "values": {"formation_energy_eV_per_atom": -0.486, "energy_above_hull_meV_per_atom": 80, "cohesive_energy_eV_per_atom": 3.52, "band_gap_eV": 0.0, "states_at_fermi_level_per_eV_per_atom": 0.62, "unenhanced_sommerfeld_coefficient_mJ_per_K2_per_mol_of_atoms": 1.46, "density_g_per_cm3": 5.85, "volume_Å3_per_atom": 28.81, "magnetic_order": "none", "formation_energy_with_spin_orbit_eV_per_atom": -0.503, "band_gap_with_spin_orbit_eV": 0.0, "states_at_fermi_level_with_spin_orbit_per_eV_per_atom": 0.62, "dimensions_of_bonding": 3, "is_polar": false, "nearest_neighbours_Å": {"Au–Al": 2.56, "Ba–Au": 3.49, "Ba–Al": 3.53}, "neighbours": {"Ba1": "8 Al (4 at 3.57, 2 at 3.63 and 2 at 4.03 Å), 4 Au at 3.85 Å and 6 Ba (4 at 4.21 and 2 at 4.49 Å)", "Ba2": "3 Au (1 at 3.49 and 2 at 3.59 Å), 8 Al at 3.53 to 3.79 Å and 3 Ba (1 at 3.55 and 2 at 4.21 Å)", "Au": "4 Al (1 at 2.56, 2 at 2.60 and 1 at 2.62 Å) and 5 Ba (1 at 3.49, 2 at 3.59 and 2 at 3.85 Å)", "Al1": "3 Au (2 at 2.60 and 1 at 2.62 Å), 2 Al at 3.04 Å and 6 Ba at 3.59 to 4.03 Å", "Al2": "1 Au at 2.56 Å, 2 Al at 2.68 Å and 6 Ba at 3.53 to 3.63 Å"}, "lowest_mixture_of_other_formulas": [{"formula": "BaAuAl", "space_group": "P2_13", "share_of_atoms": 0.667, "formation_energy_eV_per_atom": -0.702, "structure_is_from": "OQMD"}, {"formula": "Ba21Al40", "space_group": "P31m", "share_of_atoms": 0.308, "formation_energy_eV_per_atom": -0.298, "structure_is_from": "the Materials Project"}, {"formula": "BaAl4", "space_group": "I4/mmm", "share_of_atoms": 0.025, "formation_energy_eV_per_atom": -0.28, "structure_is_from": "the Materials Project"}], "energy_above_that_mixture_meV_per_atom": 80}, "notes_on_the_results": {"notes": ["No lower state came from starting with parallel or opposed spins."]}, "run_times": {"relaxation_and_ground_state": ["The learned potential PET-MAD, first guess at the structure, which DFT may not use (9 atoms): 13 s on 4 vCPUs (AMD EPYC).", "Our DFT code, r²SCAN single point, 7 runs (9 atoms): from 8 s (120 k-points, light settings) to 26 s (120 k-points, spin-polarised, light settings) on 4 vCPUs (AMD EPYC), summing to 1.8 min.", "Our DFT code, r²SCAN single point, 5 runs: from 11 s (9 atoms, 400 k-points) to 19 s (18 atoms, 72 k-points, spin-polarised, light settings) on 16 vCPUs (AMD EPYC), summing to 77 s.", "Our DFT code, r²SCAN relaxation (9 atoms, 150 k-points, 6 steps): 13 s on 16 vCPUs (AMD EPYC).", "Our DFT code, r²SCAN single point with band energies (9 atoms, 200 k-points, bands at 236 k-points): 16 s on 16 vCPUs (AMD EPYC).", "Our DFT code, r²SCAN single point with density of states (9 atoms, 100 k-points, 800-point k-mesh for the density of states): 11 s on 16 vCPUs (AMD EPYC).", "Our DFT code, r²SCAN+SOC single point with density of states (9 atoms, 100 k-points, 800-point k-mesh for the density of states): 37 s on 16 vCPUs (AMD EPYC).", "Together these used 49 vCPU-minutes."]}}